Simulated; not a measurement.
{"material": "amorphous Al₀.₆Mg₀.₄O₁.₃ on SiGe", "family": "amorphous insulators on silicon, germanium and other cubic channels", "design": {"channel": "SiGe", "host": "Al", "guest": "Mg", "share": 0.4, "nitrogen": 0}, "what": "band alignment of amorphous Al₀.₆Mg₀.₄O₁.₃ and SiGe(001), as the mean of 10 stacks", "method": "A stack is periodic, with two abrupt interfaces on SiGe(001), and has no native oxide, interlayer, hydrogen or fixed charge. The insulator has just enough extra anions to take the electrons of the faces' cut bonds. The channel is an unstrained, ordered cell of eight atoms, and not a random alloy. The insulator was melted and quenched between the faces by the learned potential PET-MAD, with every mass set to 25 u, under restraints that keep the channel whole, its back bonds free of anions, the anions apart and the film unpolarised. Then r²SCAN relaxed it for up to about eight steps at one k-point, with the channel's inner planes held, and lined up the two sides by the potentials at their atoms. The insulator's edges are medians over 6 cells of the glass alone, which PET-MAD quenched and r²SCAN relaxed. They are from PBE0 with 1/ε∞ of exact exchange, in one snapshot of PET-MAD's zero-point and 300 K vibrations. The channel's edges are HSE06's at r²SCAN's lattice, with the valence edge raised as spin–orbit coupling raises r²SCAN's. The code is our DFT code, but for the channel's lattice and spin–orbit shift and the glass's ε∞, which are VASP's. The optical permittivity is from r²SCAN in VASP.", "check_against_measurements": {"summary": "This method failed its check, against internal photoemission from one group on 12 channels and photoemission from seven groups on silicon. Between channels, a change in the insulator's conduction edge over the channel's valence edge was 0.68 eV off (root mean square), where 0.5 was allowed and predicting no change gives 0.70. A change of insulator was 0.69 eV off for electrons, against 0.64, and 0.87 for holes, against 0.92. Without silica, both were about twice as far off as predicting no change. Against internal photoemission, the conduction edges of insulators other than silica lay 0.5 eV too low on silicon, on average, and 0.5 eV too high on germanium. Barriers for holes were 0.7 eV too high on average, and Al₂O₃'s and HfO₂'s on silicon 0.9 to 2.3 eV too high. Nine of the alloy channels weren't compared, SiGe among them. The channel's gap, which the barrier for electrons subtracts, is unchecked, as are the density, the permittivity and the bonds.", "properties": {}}, "caveats": ["The potential feels no long-range field, and it sets where the ions near the interface end up, and so the interface's dipole. Melting eight pairs again in r²SCAN moved their mean barriers by up to 0.7 eV, and the standard errors leave that out.", "A stack has a gap if r²SCAN gives it over 0.3 eV at its one k-point. The others are averaged in, and the mean is unsound if they are the majority.", "By our own rule, a cell is partly crystallised if its cations' strongest Bragg peak is over half a perfect crystal's. Glassy ones have 0.15 to 0.4 of it, and some lie between.", "The hybrid's gaps of these glasses can miss those of real films by about 2 eV either way. Silica's is 9.9 eV against a measured 8.9 (Afanas'ev and Stesmans, 2000)."], "percent_of_stacks_with_a_gap": 90.0, "channel_gap_ev": 0.881, "values": {"electron_barrier_ev": 2.269, "hole_barrier_ev": 3.703, "insulator_gap_ev": 6.853, "density_g_cm3": 2.862, "optical_permittivity": 2.675}, "standard_errors_of_sampling": {"electron_barrier_ev": 0.187, "hole_barrier_ev": 0.17, "insulator_gap_ev": 0.092, "density_g_cm3": 0.029, "optical_permittivity": 0.014}, "standard_deviation_between_stacks_ev": 0.504, "with_the_glass_edges_from": {"r2scan": {"electron_barrier_ev": 1.482, "hole_barrier_ev": 1.726}, "hse06": {"electron_barrier_ev": 1.683, "hole_barrier_ev": 2.563}, "dielectric_dependent_pbe0_at_rest": {"electron_barrier_ev": 2.383, "hole_barrier_ev": 3.801}}, "partly_crystallised_but_counted_with_the_rest": {"stacks": "0 of 10", "cells_of_the_glass": "0 of 6"}, "definitions": "The barrier for holes is the channel's valence edge less the insulator's, and that for electrons is the insulator's conduction edge less the channel's. By our own rule, the glass's valence edge passes over one filled level for every 20 anions, which in oxides usually puts it 0.2 to 0.7 eV under the highest, and with nitrogen can put it further. Its conduction edge passes over up to as many empty levels that are spread over fewer than ten atoms.", "run_times": ["r²SCAN and HSE06 on the channel's crystal in our DFT code (8 atoms): 40 s on 16 vCPUs (AMD EPYC).", "melt, quench and vibrations of the glass with PET-MAD, 6 runs (131 atoms): 1,795 to 3,274 s each on 4 vCPUs (AMD EPYC, Intel Xeon).", "r²SCAN relaxation of the glass in our DFT code, 6 runs (131 atoms): 74 to 202 s each on 16 vCPUs (AMD EPYC, Intel Xeon).", "levels of the glass in our DFT code, once with HSE06 and twice with dielectric-dependent PBE0, 6 runs (131 atoms): 227 to 406 s each on 16 vCPUs (AMD EPYC).", "melt and quench of the insulator on the channel with PET-MAD, 10 runs (249 atoms): 573 to 1,415 s each on 16 vCPUs (AMD EPYC, Intel Xeon).", "r²SCAN relaxation of the stack in our DFT code, 10 runs (249 atoms): 131 to 467 s each on 16 vCPUs (AMD EPYC, Intel Xeon)."]}